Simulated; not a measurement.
{"formula": "Y2RuIrAl", "space_group": "Imm2", "property": "plasma frequency and Fermi velocity", "method": {"name": "r²SCAN", "program": "The DFT code and BoltzTraP2 26.3.1", "known_error": "In our tests on 28 metals, its plasma frequencies missed the measured ones by 13% in the median and were mostly too high, most of all in the magnets Fe and FeSn, at 1.7 and 2.6 times the measured."}, "notes": ["BoltzTraP2 interpolated the bands from 2325 irreducible k-points. The sums over the Fermi surface are at 300 K, without spin–orbit coupling. The plasma frequency is Drude's, unscreened. All electrons are taken to have one mean free path λ, which isn't calculated. Correlations that make electrons heavier are left out."], "structure": {"cell": {"a": 4.007, "b": 8.531, "c": 5.866}, "sites": [["Y", "4d", 0, 0.2985, 0], ["Ru", "2a", 0, 0, 0.2663], ["Ir", "2a", 0, 0, 0.7384], ["Al", "2b", 0, 0.5, 0.5048]], "relaxed_in": "r²SCAN", "starting_structure": "a calculated one from the Open Quantum Materials Database"}, "values": {"plasma_frequency_eV": 3.77, "rms_fermi_velocity_1e5_m_per_s": 4.83, "resistivity_times_mean_free_path_1e-16_ohm_m2": 17.4, "lowest_plasma_frequency_eV": 2.93, "highest_plasma_frequency_eV": 4.95, "resistivity_times_mean_free_path_along_best_axis_1e-16_ohm_m2": 10.8, "resistivity_times_mean_free_path_along_worst_axis_1e-16_ohm_m2": 27.1}, "ground_state": {"method": "r²SCAN", "program": "dft", "energy_above_hull_meV_per_atom": 0, "magnetic_order": "none"}, "notes_on_the_results": {"notes": ["The plasma frequency is 4.95 eV along a, 3.10 along c and 2.93 along b, with a root mean square of 3.77. On their own k-mesh, these sums have 0.47 states per eV and atom at the Fermi level.", "The resistivity times λ is 10.8 × 10⁻¹⁶ Ω m² along a, 23.5 along c and 27.1 along b, with a harmonic mean of 17.4."]}, "run_times": {"this_property": ["r²SCAN single point with band energies, 5 runs (5 atoms, 576 k-points): from 22 s (bands at 136 k-points) to 45 s (bands at 320 k-points) on 4 vCPUs (AMD EPYC), summing to 2.7 min.", "r²SCAN single point with band energies, 2 runs (5 atoms, 576 k-points): 22 s (bands at 911 k-points) and 31 s (bands at 2,325 k-points) on 16 vCPUs (AMD EPYC).", "BoltzTraP2, band interpolation and Boltzmann transport, 4 runs (5 atoms, 4 bands): from 5 s (331 irreducible k-points) to 24 s (2,325 irreducible k-points) on 4 vCPUs (AMD EPYC), summing to 43 s.", "Together these used 28 vCPU-minutes."]}}